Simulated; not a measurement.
{"formula": "Ca2SiO4", "space_group": "I4/mmm", "property": "Raman spectrum", "method": {"name": "harmonic modes at Γ, from force constants, Born charges and Raman tensors by perturbation theory in r²SCAN, with Placzek's formula for a powder's areas at 532 nm and 300 K, off resonance", "program": "The DFT code, with our own scripts for the modes, their symmetries and their areas", "known_error": "In our tests on 40 insulators, half of 110 measured Raman lines were met within 1.4%, and nine in ten within 7%; the line of largest area was the one that is measured strongest in 8 of 10 crystals (whose spectra we took from memory), and no efficiency was set against a measured one."}, "notes": ["Strongest means of largest area. Widths aren't calculated, and a narrow line may stand taller.", "Only a few kinds of bond are examined in naming a mode's motion, so it may also stretch others.", "The remaining notes are on the crystal's structure and ground state.", "The gap in r²SCAN is typically 20 to 30% too narrow, by our tests."], "structure": {"cell": {"a": 3.567, "c": 11.637}, "sites": [["Ca", "4e", 0, 0, 0.3538], ["Si", "2a", 0, 0, 0], ["O", "4c", 0, 0.5, 0], ["O", "4e", 0, 0, 0.1553]], "relaxed_in": "r²SCAN", "starting_structure": "a calculated one from the Materials Project"}, "values": {"lines_allowed_by_symmetry": 4, "strongest_line_cm-1": 334, "strongest_line_percent_of_area": 75, "strongest_line_efficiency_1e-9_per_cm_per_sr": 31, "total_efficiency_1e-9_per_cm_per_sr": 41, "lines": [{"frequency_cm-1": 202, "symmetry": "Eg", "area_percent_of_strongest": 4, "kinetic_energy_and_motion": "Ca 100%"}, {"frequency_cm-1": 334, "symmetry": "A1g", "area_percent_of_strongest": 100, "kinetic_energy_and_motion": "Ca 98%"}, {"frequency_cm-1": 377, "symmetry": "Eg", "area_percent_of_strongest": 5, "kinetic_energy_and_motion": "O 100%"}, {"frequency_cm-1": 621, "symmetry": "A1g", "area_percent_of_strongest": 25, "kinetic_energy_and_motion": "O 98%; stretches Si–O"}], "optical_modes_by_where_symmetry_allows_them": {"Raman": "2A1g + 2Eg", "infrared": "3A2u + 4Eu", "neither Raman nor infrared": "B2u"}, "mean_electronic_permittivity": 3.5}, "ground_state": {"method": "r²SCAN", "program": "dft", "energy_above_hull_meV_per_atom": 153, "magnetic_order": "none"}, "notes_on_the_results": {"notes": ["In the vibration at 334 cm⁻¹, with the largest move of an atom taken as 0.1 Å, the first-order changes of length include 0.00 to +0.02 Å for Si–O (1.78 to 1.81 Å long, and changing most at 1.81) and −0.12 to +0.07 Å for Ca–O (2.31 to 2.52 Å long, and changing most at 2.31).", "For the three strongest lines, the sites with at least 15% of the kinetic energy are: Ca (98%) in the A1g line at 334 cm⁻¹; O2 (98%) in the A1g line at 621 cm⁻¹; O2 (100%) in the Eg line at 377 cm⁻¹. An element's sites are numbered in the structure's order.", "A separate calculation of its harmonic spectrum, by frozen waves, found no imaginary mode at its own wavevectors.", "The remaining notes are on the crystal's structure and ground state.", "The crystal lies 153 meV per atom above another structure of this formula, a measured one (COD 9014595) in space group Pnma."]}, "run_times": {"this_property": ["r²SCAN DFPT Γ-point phonons, permittivity and Born charges with their ground state (7 atoms, 147 k-points, further k-points of its own for the field's response): 17 s on 4 vCPUs (AMD EPYC).", "r²SCAN DFPT Raman tensors and χ⁽²⁾ with their ground state (7 atoms, 5×5×5 k-mesh, further k-points of its own for the field's response): 14 s on 16 vCPUs (AMD EPYC).", "Together these used 4.9 vCPU-minutes."]}}